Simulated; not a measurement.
{"formula": "C11H10N2O2", "space_group": "P2_1", "property": "relaxed structure and formation energy", "method": {"name": "r²SCAN+rVV10", "program": "dft", "known_error": "On molecular and organic crystals with hydrogen in our tests, none with a Hubbard U, it put 14 formation energies 0.1 eV per atom below their measured enthalpies, and made volumes 5% too small, on average. Its competing phases and elements may have used any of our builds. Put on one zero, their energies agreed within 0.13 meV per atom in nine of ten, but about one magnetic run in fifty ended in another state."}, "notes": ["The hull is built from a list of measured and predicted phases of these elements, in the same method. Most of those were relaxed by a learned potential and then loosely by DFT, which in a few left the potential's cell as it was.", "The formation energy leaves out zero-point energy, which matters with so much hydrogen, and in our tests those of compounds rich in N–H bonds lay 0.06 to 0.19 eV per atom below their measured enthalpies.", "The cohesive energy is relative to free atoms, and not to free molecules.", "An organic compound can lie far above the hull and still keep, since its bonds change only over high barriers.", "The groups are judged by their atoms' distances, and leave out bonds to metals.", "A label such as C1 counts that element's sites, in the structure's order.", "The formation energy is relative to graphite, H₂ molecules, O₂ molecules and N₂ molecules.", "Our list of phases has no other structure of this formula, so none was compared.", "In a crystal of molecules, the gap in r²SCAN+rVV10 was typically 35 to 45% narrower than by G₀W₀ in our tests."], "structure": {"cell": {"a": 6.192, "b": 6.836, "c": 10.857, "beta": 99.99}, "sites": [["C", "2a", 0.0401, 0, 0.1582], ["C", "2a", 0.0192, 0.8474, 0.8514], ["C", "2a", 0.1482, 0.2467, 0.4487], ["C", "2a", 0.1623, 0.4592, 0.9055], ["C", "2a", 0.1595, 0.2423, 0.5778], ["C", "2a", 0.3319, 0.2178, 0.2574], ["C", "2a", 0.3055, 0.618, 0.9491], ["C", "2a", 0.335, 0.2127, 0.3966], ["C", "2a", 0.3581, 0.2053, 0.6559], ["C", "2a", 0.4545, 0.6735, 0.3959], ["C", "2a", 0.4665, 0.6764, 0.5247], ["H", "2a", -0.0072, 0.2787, 0.3892], ["H", "2a", 0.0127, 0.2679, 0.6172], ["H", "2a", 0.1561, 0.8852, 0.1921], ["H", "2a", 0.2158, 0.3107, 0.9257], ["H", "2a", 0.3004, 0.6391, 0.3359], ["H", "2a", 0.329, 0.9176, 0.9444], ["H", "2a", 0.3211, 0.6452, 0.5646], ["H", "2a", 0.3908, 0.3586, 0.229], ["H", "2a", 0.4393, 0.1038, 0.2316], ["H", "2a", 0.3666, 0.1992, 0.7565], ["O", "2a", 0.04, 0.5155, 0.1737], ["O", "2a", 0.4935, 0.6051, 0.0108], ["N", "2a", 0.1144, 0.1862, 0.1833], ["N", "2a", 0.2232, 0.8022, 0.9164]], "relaxed_in": "r²SCAN+rVV10", "before_relaxation": {"source": "a measured one from the Crystallography Open Database", "space_group": "P2_1", "cell": {"a": 6.53, "b": 6.948, "c": 10.921, "beta": 101.93}, "sites": [["C", "2a", 0.0225, 0, 0.1596], ["C", "2a", 0.0309, 0.8425, 0.851], ["C", "2a", 0.1652, 0.2162, 0.4535], ["C", "2a", 0.17, 0.4595, 0.9024], ["C", "2a", 0.1949, 0.2089, 0.5818], ["C", "2a", 0.3108, 0.216, 0.2553], ["C", "2a", 0.3115, 0.6149, 0.9469], ["C", "2a", 0.3314, 0.2068, 0.395], ["C", "2a", 0.3921, 0.1928, 0.6541], ["C", "2a", 0.4408, 0.6829, 0.4033], ["C", "2a", 0.4701, 0.69, 0.5309], ["H", "2a", 0.0302, 0.2277, 0.4058], ["H", "2a", 0.0801, 0.2149, 0.6198], ["H", "2a", 0.112, 0.8981, 0.1882], ["H", "2a", 0.2127, 0.3323, 0.9169], ["H", "2a", 0.3062, 0.6712, 0.3551], ["H", "2a", 0.316, 0.8878, 0.934], ["H", "2a", 0.3547, 0.6834, 0.5684], ["H", "2a", 0.3579, 0.3413, 0.2334], ["H", "2a", 0.4024, 0.1201, 0.2306], ["H", "2a", 0.4122, 0.1888, 0.7409], ["O", "2a", 0.0253, 0.5059, 0.1718], ["O", "2a", 0.4903, 0.6001, 0.0063], ["N", "2a", 0.0966, 0.1837, 0.1839], ["N", "2a", 0.2301, 0.7949, 0.9162]]}}, "values": {"formation_energy_eV_per_atom": -0.207, "energy_above_hull_meV_per_atom": 171, "cohesive_energy_eV_per_atom": 5.14, "band_gap_eV": 3.62, "gap_is_direct": true, "least_direct_gap_eV": 3.62, "density_g_per_cm3": 1.48, "volume_Å3_per_atom": 9.05, "magnetic_order": "none", "covalent_groups_of_non_metals_per_formula_unit": {"C11H10N2O2": 1}, "dimensions_of_bonding": 0, "is_polar": true, "nearest_neighbours_Å": {"H–N": 1.04, "C–H": 1.08, "C–O": 1.22, "C–C": 1.35, "C–N": 1.37}, "neighbours": {"C1": "1 H at 1.08 Å, 1 C at 1.35 Å and 1 N at 1.37 Å (C–C–N 123°)", "C2": "1 O at 1.22 Å and 2 N at 1.37 and 1.39 Å", "C3, C4, C5, C9, C10 and C11": "1 H at 1.08 to 1.09 Å and 2 C at 1.35 to 1.43 Å (C–C–C 119 to 121°)", "C6": "2 H at 1.09 Å (108° apart), 1 N at 1.46 Å and 1 C at 1.51 Å (N–C–C 114°)", "C7": "1 O at 1.24 Å, 1 N at 1.38 Å and 1 C at 1.43 Å", "C8": "3 C (2 at 1.39 and 1 at 1.51 Å)", "H1, H2, H3, H4, H5, H7, H8, H9 and H10": "1 C at 1.08 to 1.09 Å", "H6": "1 N at 1.04 Å, facing 1 O at 1.70 Å (N–H···O 179°)", "O1 and O2": "1 C at 1.22 to 1.24 Å", "N1": "3 C (1 at 1.37, 1 at 1.39 and 1 at 1.46 Å)", "N2": "1 H at 1.04 Å and 2 C at 1.37 and 1.38 Å (C–N–C 127°)"}, "lowest_mixture_of_other_formulas": [{"formula": "NH3·H2O", "space_group": "Pbca", "share_of_atoms": 0.56, "formation_energy_eV_per_atom": -0.675}, {"formula": "C", "share_of_atoms": 0.44}], "energy_above_that_mixture_meV_per_atom": 171}, "measured": ["Measured at 298 K: a = 6.530 Å, b = 6.948 Å, c = 10.921 Å and β = 101.93° (Acta Crystallographica E, 2004; COD 2203540). The relaxed volume is 6.6% smaller. In the measured cell, the relaxed fractional coordinates put every atom but H within 0.30 Å of its measured place, and every H within 0.55 Å. A measured place of H is often rough, above all where it was found with X-rays, which hardly see H and put it too near the atom that it is bonded to."], "notes_on_the_results": {"notes": ["DFT reaches this structure both by itself and after a learned potential has taken the relaxation's first steps. No distortion of lower symmetry was looked for, except any that an order of spins or orbitals brings, so the crystal may be unstable against one.", "Its volume ends 7% smaller than in the measured structure from which it began. The calculation leaves out thermal and zero-point expansion.", "The strongest bonds, judged by their lengths, form separate C₁₁H₁₀O₂N₂ groups, and the shortest contact between those is H–O at 1.70 Å. Between atoms other than H it is O–N at 2.74 Å.", "No moments survive from a start with parallel spins.", "The band gap is direct, at a point near k = (0.14, 0, 0.05). Here k is in the reciprocal axes of the conventional cell."]}, "run_times": {"relaxation_and_ground_state": ["The learned potential PET-MAD, first guess at the structure, which DFT may not use (50 atoms): 41 s on 4 vCPUs (AMD EPYC).", "r²SCAN+rVV10 single point, 2 runs (50 atoms, 24 k-points, spin-polarised): 14 s each on 16 vCPUs (AMD EPYC).", "r²SCAN+rVV10 relaxation, 5 runs (50 atoms): from 9 s (24 k-points, 2 steps) to 43 s (24 k-points, 16 steps) on 16 vCPUs (AMD EPYC), summing to 1.8 min.", "r²SCAN+rVV10 single point with band energies, 3 runs (50 atoms, 24 k-points): from 10 s (bands at 11 k-points) to 24 s (bands at 75 k-points) on 16 vCPUs (AMD EPYC), summing to 50 s.", "Together these used 52 vCPU-minutes."]}}